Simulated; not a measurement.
{"formula": "BaPt2O6", "space_group": "P-31m", "property": "magnetic moments under pressure", "method": {"name": "r²SCAN, from cells of slightly less and more volume with the shape and atoms relaxed, at 0 K", "program": "dft", "known_error": "In our tests of r²SCAN on three strongly magnetic metals, the net moment's fall with pressure was within 12% of the measured one in two of them, but three times too small in YFe₂, and in 29 crystals whose d ln m/d ln V was 1 or more, another meta-GGA found no magnetic order in half, and typically differed by a factor of two in the rest."}, "notes": ["The values leave out spin–orbit coupling.", "The remaining notes are on the crystal's structure and ground state.", "Without a U, r²SCAN can turn an insulating oxide or halide with moments into a metal.", "The magnetic orders were compared without spin–orbit coupling, which is strong on Pt, and can change which is lowest.", "r²SCAN can give a metal moments that are too large, or that the real one lacks, and can choose the wrong order."], "caution": "The crystal's structure or ground state is in some doubt; see the notes after the results.", "structure": {"cell": {"a": 5.273, "c": 5.731}, "sites": [["Ba", "1a", 0, 0, 0], ["Pt", "2d", "1/3", "2/3", 0.5], ["O", "6k", 0.3779, 0, 0.3107]], "relaxed_in": "r²SCAN", "starting_structure": "a calculated one from the Open Quantum Materials Database"}, "values": {"log_moment_slope_with_log_volume": 0.33, "hydrostatic_bulk_modulus_GPa": 89.7}, "ground_state": {"method": "r²SCAN", "program": "dft", "energy_above_hull_meV_per_atom": 45, "magnetic_order": "antiferromagnetic"}, "notes_on_the_results": {"notes": ["With 2% less and more volume (steps of 0.02 in ln V), and the shape and atoms relaxed, in the same magnetic order, the pressure changes by +1.87 and −1.72 GPa, which is a bulk modulus of 89.7 GPa. Each 1% of volume changes a by 0.18% and c by 0.64%.", "The integral of the spin density's size, which is 0.22 μB per atom, changes by −0.70% when squeezed and by +0.60% when stretched, so d ln m/d ln V is 0.33.", "The remaining notes are on the crystal's structure and ground state.", "The Pt ions lie on a symmetry axis and, by a rough count from the net moment, may have their d level partly filled, and no run started from a Jahn–Teller distortion that alternates from ion to ion. So r²SCAN could have missed a gap that needs such a distortion, or an order of the orbitals or charges.", "Spin–orbit coupling takes the ground state's density of states at the Fermi level from 0.08 to 0.40 per eV per atom."]}, "run_times": {"this_property": ["r²SCAN relaxation in a fixed cell, 5 runs (18 atoms, 384 k-points, spin-polarised): from 16 s (1 step) to 28 s (4 steps) on 16 vCPUs (AMD EPYC), summing to 2.0 min."]}}